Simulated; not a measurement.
{"formula": "Ba2CdPaS5", "space_group": "Cmc2_1", "property": "electric field gradients and quadrupole couplings", "method": {"name": "r²SCAN+rVV10", "program": "dft", "known_error": "In our tests on 74 crystals, none a known magnet or with a U, 83 quadrupole couplings lay typically 10% from the measured ones, but small ones can be far off, and in four salts with nearly degenerate d orbitals Fe's Mössbauer splittings were mostly 1.6 to 3 times too large."}, "notes": ["The gradients are for atoms at rest. Vzz is the tensor's principal value of largest size. A coupling is the size of eQVzz/h, for the isotope's tabulated quadrupole moment Q (Stone, IAEA, INDC(NDS)-0833, 2021). A site's number counts its element's sites in the structure's order.", "Spin–orbit coupling is left out, which can move the gradients at and beside Pa. In our tests it moved some heavy elements' by next to nothing, and Bi's in Bi₂Se₃ by over half.", "The gradients are those of the magnetic state, whose order, uneven filling of the orbitals or slight distortion can give a site a gradient or an asymmetry that the structure's symmetry forbids. Where it makes a site's atoms differ, the largest is given. An NQR line leaves out the hyperfine field of that order, which would split it.", "The remaining notes are on the crystal's structure and ground state.", "Few compounds of Pa have been made, so a missing competing phase is likelier than usual.", "A partly filled 5f shell has several states in r²SCAN, and a calculation can end in one that is up to 0.1 eV per atom above the lowest, with another gap and another ranking of the magnetic orders.", "r²SCAN puts the filled 5f levels of protactinium too high and the empty ones too low, so the real gap may be much wider than r²SCAN's.", "With spin–orbit coupling a gap in r²SCAN+rVV10 is usually too narrow, so it needn't be nearer the real one than the gap without.", "r²SCAN+rVV10 can choose the wrong magnetic order, or give one to a crystal that really has none."], "caution": "Some of these results are doubtful; see the notes after them.", "structure": {"cell": {"a": 4.208, "b": 17.795, "c": 12.902}, "sites": [["Ba", "4a", 0, 0.1082, 0], ["Ba", "4a", 0, 0.1277, 0.3781], ["Cd", "4a", 0, 0.4661, 0.2321], ["Pa", "4a", 0, 0.2085, 0.6751], ["S", "4a", 0, 0.0562, 0.6302], ["S", "4a", 0, 0.2861, 0.0361], ["S", "4a", 0, 0.3077, 0.3145], ["S", "4a", 0, 0.3589, 0.6856], ["S", "4a", 0, 0.4959, 0.9142]], "relaxed_in": "r²SCAN+rVV10", "starting_structure": "a calculated one from the Alexandria database"}, "values": {"sites": {"Ba1": {"Vzz_1e21_V_per_m2": -8.82, "asymmetry": 0.69, "isotope": "137Ba", "quadrupole_coupling_size_MHz": 50.3, "highest_NQR_line_MHz": 27.1}, "Ba2": {"Vzz_1e21_V_per_m2": 5.96, "asymmetry": 0.42, "isotope": "137Ba", "quadrupole_coupling_size_MHz": 34.0, "highest_NQR_line_MHz": 17.5}, "Cd": {"Vzz_1e21_V_per_m2": 17.9, "asymmetry": 0.41}, "Pa": {"Vzz_1e21_V_per_m2": null}, "S1": {"Vzz_1e21_V_per_m2": -5.53, "asymmetry": 0.82, "Vzz_axis": "towards a neighbouring Pa", "isotope": "33S", "quadrupole_coupling_size_MHz": 9.29, "highest_NQR_line_MHz": 5.13}, "S2": {"Vzz_1e21_V_per_m2": -1.38, "asymmetry": 0.76, "Vzz_axis": "at 81° to its shortest bond (to Pa)", "isotope": "33S", "quadrupole_coupling_size_MHz": 2.31, "highest_NQR_line_MHz": 1.26}, "S3": {"Vzz_1e21_V_per_m2": 1.14, "asymmetry": 0.71, "Vzz_axis": "towards a neighbouring Cd", "isotope": "33S", "quadrupole_coupling_size_MHz": 1.92, "highest_NQR_line_MHz": 1.04}, "S4": {"Vzz_1e21_V_per_m2": 1.21, "asymmetry": 0.09, "Vzz_axis": "at 85° to its shortest bond (to Pa)", "isotope": "33S", "quadrupole_coupling_size_MHz": 2.03, "highest_NQR_line_MHz": 1.02}, "S5": {"Vzz_1e21_V_per_m2": 8.14, "asymmetry": 0.07, "Vzz_axis": "towards a neighbouring Cd", "isotope": "33S", "quadrupole_coupling_size_MHz": 13.7, "highest_NQR_line_MHz": 6.83}}}, "ground_state": {"method": "r²SCAN+rVV10", "program": "dft", "energy_above_hull_meV_per_atom": 17, "magnetic_order": "antiferromagnetic"}, "notes_on_the_results": {"notes": ["In 10²¹ V/m², Vzz comes out as +16.6 (asymmetry 0.17) at Pa. That isn't given as a value, since the f shell may be partly filled, and this calculation can't be relied on for which of its orbitals are filled.", "By Löwdin's projections, S1's p orbital along the axis of Vzz holds 1.63 electrons, and the two across it 1.62 each on average; S2's p orbital along the axis of Vzz holds 1.59 electrons, and the two across it 1.53 each on average; S5's p orbital along the axis of Vzz holds 1.57 electrons, and the two across it 1.66 each on average. These counts move charge from anions to cations, so they compare only between sites with like neighbours, and to about 0.03 electron. In our tests an imbalance of under 0.2 electron followed the gradient poorly.", "Where the asymmetry is near 1, Vzz's sign and axis say little.", "The remaining notes are on the crystal's structure and ground state.", "The ground state's moments on protactinium are the spins alone, without the orbital moments that spin–orbit coupling brings. The real moments on protactinium, and their order, may be quite different, or they may vanish.", "The ground state's band edges weren't searched for again with spin–orbit coupling, so its gap with that may be too wide."]}, "run_times": {"this_property": ["r²SCAN+rVV10 single point with electric field gradients (36 atoms, 48 k-points, spin-polarised): 8.1 min on 16 vCPUs (Intel Xeon).", "r²SCAN+rVV10 single point (36 atoms, 48 k-points, spin-polarised): 3.8 min on 16 vCPUs (Intel Xeon).", "Together these used 3.2 vCPU-hours."]}}